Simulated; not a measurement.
{"formula": "EuYbSn", "space_group": "P6_3/mmc", "property": "optical response and colour of a metal", "method": {"name": "r²SCAN", "program": "dft", "known_error": "In our tests on 21 metals, its reflectance near 633 nm missed the measured one by 4 percentage points in the median, but by 19 to 28 in copper, TiN and AuAl₂, and in an earlier test by 38 in VN."}, "notes": ["The spectrum is that of independent particles, without local fields or spin–orbit coupling. The free electrons' damping isn't calculated, but taken as 0.1 eV. The transitions between bands are smeared by 0.1 eV, and their lifetimes, which would smooth peaks and dips, are left out.", "A reflectance is a flat surface's at normal incidence, and the colour is that of its mirror reflection in daylight. They and ε are means over polarisations. The film is free-standing and has that mean ε, and the sunlight is AM1.5G. The sphere is far smaller than the wavelength, and a value for a range is a mean over photon energy.", "These are the figures of the magnetic order that is given, and can change much with that order. The plasma energy and colour can be far off if the moments are false. Correlation, which makes the electrons of a narrow f band heavier, is left out, so the real plasma energies are probably lower. r²SCAN misplaces the f levels of Eu and Yb, so the transitions from or to them are unreliable.", "The lowest plasmon is taken as the first energy at which ε₁ rises through zero with an ε₂ under 2, or under 5 if that zero is sharp. The strongest peak of energy loss can lie far higher. Over 8 eV ε₁ often grazes zero, so the plasmon can be many eV wide, and another zero could have counted. Its energy hasn't been tested against measurement.", "The remaining notes are on the crystal's structure and ground state.", "r²SCAN puts Eu's filled 4f levels too high, which narrows the gap of a compound of divalent Eu or closes it, and its volume can be 5% too small. r²SCAN binds trivalent Yb too weakly, by about 0.6 eV for each Yb atom beyond its usual error, and divalent YbCl₂ by 0.4, in our tests against measurement. It also puts Yb's filled 4f levels too high, which narrows the gap of a compound of divalent Yb or closes it.", "r²SCAN can choose the wrong magnetic order in a metal."], "caution": "The crystal's structure or ground state is in some doubt; see the notes after the results.", "values": {"unscreened_plasma_energy_of_free_electrons_eV": 1.46, "least_unscreened_plasma_energy_over_polarisations_eV": 1.4, "polarisation_of_plasmon_and_onset": "along c", "lowest_plasmon_eV": 10.99, "interband_onset_eV": null, "reflectance_percent": {"450 nm": 46, "550 nm": 49, "633 nm": 48, "650 nm": 48}, "permittivity_at_633_nm": {"ε1": 6.2, "ε2": 18}, "interband_ε2": {"0.5 eV": 25, "0.75 eV": 24, "1 eV": 18, "1.25 eV": 18, "1.5 eV": 17, "2 eV": 18, "3 eV": 10, "5 eV": 7.4}, "colour_CIELAB": {"L*": 75, "a*": -3, "b*": 3, "C*": 4}, "sunlight_absorbed_by_an_opaque_piece_percent": 53, "daylight_through_a_10_nm_film_percent": 26, "width_of_hyperbolic_range_eV": 0.0, "absorption_of_a_small_sphere_in_water_um2_per_um3": {"400 to 700 nm": 18, "700 to 1350 nm": 5.1}, "mean_interband_ε2_from_800_to_2500_nm": 20}, "structure": {"cell": {"a": 5.427, "c": 7.092}, "sites": [["Eu", "2a", 0, 0, 0], ["Yb", "2c", "1/3", "2/3", 0.25], ["Sn", "2d", "1/3", "2/3", 0.75]], "relaxed_in": "r²SCAN", "starting_structure": "a calculated one from the Alexandria database"}, "ground_state": {"method": "r²SCAN", "program": "dft", "energy_above_hull_meV_per_atom": 0, "magnetic_order": "ferromagnetic"}, "notes_on_the_results": {"notes": ["The free electrons' plasma energy is 1.46 eV (1.4 across c and 1.6 along c). The plasmon is given for light polarised along c, where the crystal conducts best. That polarisation's ε₁ first rises through zero at 0.20 eV, but with an ε₂ of 63 that is too damped to count as a plasmon. The lowest zero that is sharp, or has little loss, is the plasmon at 10.99 eV.", "Up to 8 eV, the mean ε₂ of the transitions between bands has a local peak of 9.8 at 4.0 eV. For light polarised along c, the ε₂ of the transitions between bands is already over 1 at 0.3 eV, the lowest energy that is looked at, so no onset is given. A clear window, in which it stays under 1 just above the plasmon, is looked for only where the plasmon lies under 5 eV.", "At 633 nm, depending on the polarisation, it reflects 47% across c and 49% along c, a contrast of 2 points.", "The absorption of a small sphere of it in water has no strong, clear peak between 0.5 and 5 eV, but rises to 69 μm² per μm³ by 5 eV. The sphere's plasmon needs ε₁ near −3.5 and a small ε₂.", "From 2.96 eV to 3.33 eV, ε₁ is negative for one polarisation and positive for another, and that is the widest of several such stretches. But to count as hyperbolic it has to be larger in size than ε₂ in both, and no such range is 0.05 eV wide. Within that stretch it comes nearest at 3.20 eV, where ε is −0.86 + 9.3i across c and 0.82 + 8.7i along c.", "The remaining notes are on the crystal's structure and ground state.", "Spin–orbit coupling takes the ground state's density of states at the Fermi level from 0.98 to 2.96 per eV per atom. So large a change may come from a sharp peak, and is then unreliable."]}, "run_times": {"this_property": ["r²SCAN single point with independent-particle optics (6 atoms, 700 k-points, 84 empty bands, k·p interpolation between the k-points, spin-polarised): 83 min on 4 vCPUs (Intel Xeon)."]}}